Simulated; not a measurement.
{"formula": "ZrO2", "space_group": "Pbca", "property": "Bader charges", "method": {"name": "r²SCAN, with Bader's analysis of the density", "program": "our DFT code", "known_error": "In our tests on over 100 crystals, our DFT code's and VASP's mean charges of an element differed by 0.01 e in the median, and by about 0.3 e at most, in perchlorates, where our DFT code's match a calculation with all the electrons."}, "notes": ["Sites are numbered by element in the order of the structure's list, and are given only where an element's atoms differ by 0.05 e or more.", "A Bader charge is not an oxidation state: in a salt it's usually smaller, and in an alloy it also counts how the atoms share the space.", "Our own script averages the atoms' charges, and gives any maximum of the density on a bond between two like atoms of a non-metal or metalloid to those atoms.", "The remaining notes are on the crystal's structure and ground state.", "A crystal with this formula and space group has been made, but this one began from another, predicted structure, and needn't have the same arrangement of atoms.", "The gap in r²SCAN is typically 20 to 30% too narrow, by our tests."], "structure": {"cell": {"a": 5.206, "b": 5.327, "c": 10.224}, "sites": [["Zr", "8c", 0.0413, 0.1583, 0.1381], ["O", "8c", 0.1721, 0.6636, 0.5322], ["O", "8c", 0.2481, 0.5877, 0.7751]], "relaxed_in": "r²SCAN", "starting_structure": "a calculated one from the Alexandria database"}, "values": {"mean_charges_e": {"Zr": 2.69, "O": -1.34}, "charges_of_unlike_sites_e": {"O1": -1.31, "O2": -1.37}, "mean_basin_volumes_Å3": {"Zr": 10.0, "O": 12.7}}, "ground_state": {"method": "r²SCAN", "program": "our DFT code", "energy_above_hull_meV_per_atom": 9, "magnetic_order": "none"}, "notes_on_the_results": {"notes": ["The remaining notes are on the crystal's structure and ground state.", "The crystal lies 9 meV per atom above another structure of this formula, a measured one (COD 2300296) in space group P2_1/c."]}, "run_times": {"this_property": ["Our DFT code, r²SCAN single point with Bader charges (24 atoms, 144 k-points): 9 s on 16 vCPUs (AMD EPYC)."]}}